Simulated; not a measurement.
{"formula": "NaVSi2O6", "space_group": "C2/c", "property": "relaxed structure and ground state", "method": {"name": "r²SCAN+rVV10", "program": "dft", "in_general": "The crystal is relaxed with density functional theory in a plane-wave PAW code, using r²SCAN+rVV10, with spin. That is r²SCAN, a meta-GGA functional, with the nonlocal rVV10 term for dispersion forces. DFT starts from a learned potential's guess (PET-MAD or PET-OMat) where that lies near the starting structure, and from the starting structure too where the guess goes far. A few collinear magnetic orders are tried wherever a moment survives, and the relaxation keeps the starting symmetry unless such an order lowers it. All this is at 0 K, for perfectly ordered crystals, without zero-point energy, spin–orbit coupling or a Hubbard U."}, "structure": {"cell": {"a": 9.623, "b": 8.67, "c": 5.274, "beta": 106.39}, "sites": [["Na", "4e", 0, 0.1973, 0.25], ["V", "4e", 0, 0.5923, 0.25], ["Si", "8f", 0.2078, 0.0918, 0.7589], ["O", "8f", 0.1164, 0.4176, 0.1478], ["O", "8f", 0.1371, 0.2588, 0.6879], ["O", "8f", 0.1466, 0.0123, 0.9884]], "relaxed_in": "r²SCAN+rVV10", "starting_structure": "a measured one from the Crystallography Open Database", "before_relaxation": {"space_group": "C2/c", "cell": {"a": 9.634, "b": 8.741, "c": 5.296, "beta": 106.9}, "sites": [["Na", "4e", 0, 0.1986, 0.25], ["V", "4e", 0, 0.5949, 0.25], ["Si", "8f", 0.2082, 0.0906, 0.7608], ["O", "8f", 0.1153, 0.4205, 0.144], ["O", "8f", 0.139, 0.2569, 0.6946], ["O", "8f", 0.1476, 0.0092, 0.9868]]}}, "values": {"volume_Å3_per_atom": 10.55, "density_g_per_cm3": 3.56, "formation_energy_eV_per_atom": -2.877, "cohesive_energy_eV_per_atom": 6.16, "band_gap_eV": 1.07, "least_direct_gap_eV": 1.07, "magnetic_order": "antiferromagnetic", "net_spin_moment_μB_per_formula_unit": 0.0, "largest_atomic_spin_moment_μB": 1.49}, "measured": ["Measured at 296 K: a = 9.634 Å, b = 8.741 Å, c = 5.296 Å and β = 106.90° (Ohashi et al., Acta Crystallographica C, 1994; COD 2010143). The relaxed volume is 1.1% smaller. In the measured cell, the relaxed fractional coordinates put every atom within 0.04 Å of its measured place."], "notes_on_the_results": {"notes": ["Relaxed NaVSi₂O₆: space group C2/c, 20 atoms in the primitive cell, 10.55 Å³ per atom, 3.56 g/cm³", "Neighbours: Na has 8 O (6 at 2.35 to 2.42 and 2 at 2.75 Å). V has 6 O (2 at 1.94, 2 at 2.04 and 2 at 2.08 Å) [VO₆ octahedron, angles 83 to 97°]. Si has 4 O at 1.60 to 1.65 Å [SiO₄ tetrahedron, angles 106 to 117°]. O1 has 1 Si at 1.63 Å, 2 V at 2.04 and 2.08 Å and 1 Na at 2.35 Å. O2 has 1 Si at 1.60 Å, 1 V at 1.94 Å (Si–O–V 146°) and 1 Na at 2.37 Å. O3 has 2 Si at 1.64 and 1.65 Å (139° apart) and 2 Na at 2.42 and 2.75 Å. The shortest Na–Si distance is 3.00 Å, Si–Si 3.08 Å, V–V 3.08 Å, Na–V 3.21 Å and V–Si 3.24 Å.", "Formation energy: −2.877 eV per atom, from bcc Na (space group Im-3m), bcc V (space group Im-3m), Si (space group Fd-3m) and O₂ molecules.", "Magnetism: antiferromagnetic, with no net moment. Spins are opposed in all of the V–V pairs at 3.08 Å. The spins form alternating (001) layers, 2.5 Å apart. The moments within atomic spheres, whose radii are about 0.4 of each atom's shortest bond and so grow with it, are V ±1.49 μB.", "This is the lowest state found from 11 collinear starts. On the structure relaxed from parallel spins, rougher runs with fewer k-points give the states these energies in meV per V, by the share of V–V pairs that are opposed: this order (all at 3.11 Å and all at 5.49 Å), −8.8; all at 3.11 Å and half at 5.49 Å, −8.6; all at 3.11 Å and none at 5.49 Å, −8.4; half at 3.11 Å and half at 5.49 Å, −4.5; parallel, 0. With each relaxed and with the full k-points, this state lies 13.8 meV per V below parallel spins. The list leaves out further states, from −4.2 up.", "Band gap (r²SCAN+rVV10): 1.07 eV, direct, at the zone-boundary point k = (1, 0, 0). The valence bands are as high at a point near k = (0, 0.66, 0), to within 0.01 eV. Here k is in the reciprocal axes of the conventional cell."]}, "run_times": {"this_calculation": ["r²SCAN+rVV10 single point, 15 runs (spin-polarised): from 7 s (20 atoms, 64 k-points, light settings) to 28 s (20 atoms, 175 k-points) on 16 vCPUs, summing to 3.0 min.", "r²SCAN+rVV10 single point (20 atoms, 60 k-points, light settings): 9 s on 4 vCPUs (AMD EPYC).", "r²SCAN+rVV10 relaxation, 2 runs (20 atoms, spin-polarised): 14 s (45 k-points, 6 steps) and 32 s (90 k-points, 7 steps) on 16 vCPUs (AMD EPYC).", "r²SCAN+rVV10 single point with band energies, 2 runs (20 atoms, 175 k-points, spin-polarised): 30 s (bands at 107 k-points) and 35 s (bands at 25 k-points) on 16 vCPUs (AMD EPYC).", "Together these used 79 vCPU-minutes."]}}